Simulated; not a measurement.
{"film": "Ru", "face": "Ru(0001)", "precursor": "Ru(CH2CHCH2)2(cod)", "co_reactants": ["H2"], "abbreviations": {"cod": "1,5-cyclooctadiene, C8H12"}, "about": "A calculated cycle of thermal atomic layer deposition (ALD), in growth on one face of the film itself, so it says nothing of nucleation on another material. Its values are calculated, and use a measurement only where they say so. The precursor and the process may never have been tried, and volatility wasn't calculated. * marks an adsorbed species, (g) a gas and (s) a solid. Formulas show which atoms are joined, and no multiple bonds.", "caveat": "In rev-vdW-DF2's tests of this slab with Cl, CO and an adatom, a finer k-mesh than the energies' moved an energy of adsorption by up to 0.01 eV (0.5%), a wider cell (where the site was the same) by 0.01 eV (0.6%), and more held layers by 0.07 eV (3.3%), where the percentages are of those energies' mean size.", "series": ["Thermal ALD on Ru(0001) with H2, in which the metal's precursor changes", "Thermal ALD on Ru(0001) from Ru(CH2CHCH2)2(cod), in which the co-reactant changes", "Thermal ALD from Ru(CH2CHCH2)2(cod) and H2, in which the film or its face changes"], "conditions": "Ru(CH2CHCH2)2(cod) at 10 Pa for 2 s, then H2 at 100 Pa for 10 s, each followed by 5 s in vacuum.", "method": {"slab": "The slab was cut from the crystal at rev-vdW-DF2's lattice (a = 2.711, c = 4.276 Å), and is 6.4 Å thick, with its lowest 50% of atoms held.", "dft": "Plane-wave PAW DFT in our DFT code. Each adsorbed fragment and each step was calculated alone on a slab about 11 to 14 Å wide. Learned potentials proposed poses and paths, and rev-vdW-DF2 gave the structures and the adsorbates' harmonic vibrations. r²SCAN+rVV10, optB88-vdW and RPBE are single points on those. optB88-vdW is close kin to rev-vdW-DF2, so their agreement shows little. RPBE has no dispersion, and can leave a molecule unbound on those structures, which acts as a false barrier to its landing, so its kinetics means little for bulky precursors.", "network": "The steps were listed by rule: the loss of each ligand, the scissions of small fragments, chosen transfers of H and of ligands, and the ways to volatile products. A step outside that list may be faster. A metal complex or silane that any of our cycles doses is taken only in the pose in which it lands, even where a step makes it on the face. Some have a form that is lower by 0.2 to about 2 eV, so such a step can be far too slow. A larger ligand breaks down only by the one or two routes that a rough search with the learned potential PET-MAD found easiest, and takes H in one order. That choice matters: for one Ru precursor, adding other cycles' carbon fragments cut the growth 7 to 600 times, and the precursor's own deposition thousands of times.", "rates": "Harmonic transition-state theory, on the adsorbates' own modes less a saddle's lowest, with those under 50 cm⁻¹ raised to that, and ideal gases with their full entropy. There's no tunnelling, and equivalent paths count once. Diffusion and a molecule's landing in its adsorbed state are assumed to have no barrier. An atom joins or leaves a solid, with no barrier, as a bare adatom. On a flat face a lone one usually lies well above the solid, so the last ligand may leave more easily at a real step or island. A metal atom can also do so with one of the face's O, as at a kink, and in a further run with one halogen. Either can give etching, which may or may not be real. Where DFT's layers of a compound film's own elements, or of Al or Zn, gather into islands, atoms also pass straight between those and the solids, which can speed etching as well as growth, though a step's values are a lone adatom's. Other atoms first have to leave theirs.", "simulation": "Our own mean-field rate equations, with 15 sites a nm² and nothing fitted to measurements, ran from the clean face for up to 100 cycles. Residues can go on building up for thousands, so even a growth that isn't marked as still changing may later fall, or stop. By-products never return, one with a metal, Si or B but no C or H leaves no faster than its vapour pressure in that functional allows (where it isn't also a reactant, and the calculated solids and 100 Pa of O2 can make it up; RPBE's is often many powers of ten above the others', and can give false etching), and the face keeps its structure. In a cycle, residues stay on top and block the face, and a solid that their chemical potentials favour is only noted. The precursor was also run by itself, on the steps that all its cycles on this face share, and once more with its metal's carbides, nitrides, oxides and phosphides free to grow and one atomic layer of the film within reach. Any carbon of its own can also become graphite, with no barrier, in a third such run, and in no other. In those three its own O, and its N except on a nitride, are crowded as its other fragments are. No other solid has a surface of its own, so the model can miss the growth of an oxide that ends a real window. The cycles ended sooner only where they repeated exactly, or were very slow to integrate. Any others are marked as still changing if their deposit varied by over 5% plus 0.005 atoms a nm² in the last 30, unless they swing. A swing's mean can depend on the time steps. Bare foreign adatoms that are under 1e-20 a site name no solid, unless the face also holds islands of them, or bare carbon chains.", "crowding": "A fragment's binding weakens as in DFT's layers of it, or of one with the same two or more atoms other than H, and steeply beyond the densest, which a small cell can make too sharp for a large ligand. Any other, and NH3, is raised by the layer's spreading pressure times its van der Waals footprint, and if it's volatile by at most its binding. Any attraction in DFT's layers is left out, unless single atoms gather into islands. A gas with a calculated vapour pressure counts as volatile above 1e-4 Pa, a sharp switch that can itself start or stop the growth. Only this cycle's own layers lend their curves, so another cycle on this face may crowd the same fragment differently. A molecule that may lie on top of the layer takes almost no room, so one that evaporates slowly can pile up past a layer. A metal complex's saddle is raised as its reactants are, and any other by the mean of its two sides. There are no hydrogen bonds between unlike species, so NH3 and H2O are hindered too much. In 5678 of our rev-vdW-DF2 calculations of a fragment or a saddle in a layer of another, made after this rule was chosen, the mean rise was 0.52 eV, and 0.80 eV by this rule, whose mean error was 0.50 eV (77% of the rises' mean size). 40% of those layers were of O, CO, Cl or F, and 75% on pure metals. A full layer can jam, since a step's products need their whole size in it, which can give a false lack of growth. Growth can be very sensitive to those sizes: making one residue 7% smaller cut one cycle's a hundredfold, and giving fragments that differ only in H their own sizes, in place of one, moved some onsets by over 200 K, in several functionals alike. The model also assumes that H crowds only H, that bare metal atoms crowd only each other, that a co-reactant's own O, N, halogen, Si, B, Al or Zn species crowd only each other (but for O beside a halide or oxide precursor), and that all the rest crowd each other. In DFT's layers those groups do crowd each other. The assumption stands in for a real layer's defects and for reactions on top of it, so the groups' amounts can add up to more than a real face holds. One further run has a single group. Where a layer was calculated in two cells, and its lone fragment binds more strongly in the wider one than in the narrower, that gain is left out, as is any smaller repulsion."}, "checks_against_measurements": ["This model missed our pass mark against published processes (70% of each outcome right, and temperatures within 50 K, better than guessing their median and 75% in order). So did an earlier version, whose cases guided its changes. It ran at its own doses, on flat faces, and is fitted to no case, but wasn't built blind to any. Growth counted, self-limited or not, at any temperature that the paper tried, unless one foreign solid stayed favoured. The figures are rev-vdW-DF2's. Its new cases are too few for a pass. Of 6 processes that grew the metal, it grew it in 3, but all of those are just old cases with one more dose. In 6 that grew an oxide or a nitride, it grew no metal, but nothing else either. For 7 precursors, its temperatures of decomposition were a mean 219 K from the published ones (42% of the absolute temperature; +162 K with its sign), or 120 K (23%; +40 K) if their carbon can become graphite, against 85 K for guessing their median. Many of the published ones are only upper bounds, and one is disputed. On the old cases, which are no test of the changes, it grew the metal in 19 of the 24 that did (RPBE in 4, and rev-vdW-DF2 in 2 if every adsorbate crowds every other), and wrongly in 3 of the 11 that didn't. It was off by 78 K (16%; +58 K) in 18 lowest reported temperatures of growth, against 47 K for guessing, and by 267 K (50%; +255 K) in 8 of decomposition, or 126 K (24%; +37 K) with graphite, against 86 K. Temperatures outside 50 to 650 °C count as those ends, and without graphite 9 of the 15 precursors didn't decompose below 650 °C. Most of the processes that grew the metal burn the ligands of Ru, Rh or Ir, and none confirms the model's growth from a chloride, or of a silicide or an aluminide.", "Against the tabulated enthalpies of 26 whole reactions of 12 precursors (halides, carbonyls and RuO₄), for each molecule of precursor, the mean absolute error was 1.57 eV (47% of the mean size) in rev-vdW-DF2, 1.59 (47%) in r²SCAN+rVV10, 1.94 (57%) in optB88-vdW and 1.76 (52%) in RPBE. Every one was too far uphill in every method, so the methods' spread doesn't show this error. VASP repeated three of them in all but RPBE, and was a further 0.05 to 0.36 eV uphill (2% to 13% of the error). In rev-vdW-DF2, 93 differences between them of over 0.3 eV (5.1 on average) were 15% off, and 95% had the right sign. So rev-vdW-DF2 missed our pass mark (0.5 eV and 15%). For 3 that burn two precursors' ligands, the mean absolute error was 5.53 eV (8.9% of the mean size) in rev-vdW-DF2, 4.46 (7.1%) in r²SCAN+rVV10, 5.67 (9.1%) in optB88-vdW and 4.88 (7.8%) in RPBE. So rev-vdW-DF2 missed our pass mark (the same).", "Against 15 barriers of small molecules on Ru, Rh, Ir and NiAl, derived from measurements (three are those of functionals that match molecular beams, one of them RPBE), the mean absolute error was 0.41 eV (46% of the mean size) in rev-vdW-DF2, 0.50 (55%) in r²SCAN+rVV10, 0.35 (39%) in optB88-vdW and 0.16 (18%) in RPBE. On average rev-vdW-DF2 put the 7 from the gas 0.56 eV (77%) too low, the 5 splittings on the surface 0.29 eV (31%) too low and the 3 recombinations 0.28 eV (22%) too high. In rev-vdW-DF2, 29 differences between them of over 0.2 eV (0.87 on average) were 58% off, and 86% had the right sign. So rev-vdW-DF2 missed our pass mark (0.2 eV and 25%, with differences under 50% off and 85% right in sign). RPBE met it. Trends between faces are barely tested. No measured case had a halogen, a precursor or a large ligand, or was on Mo or a silicide.", "Against 9 binding energies of H, O and small molecules on Ru, Rh and Ir, derived from measurements, the mean absolute error was 0.33 eV (29% of the mean size) in rev-vdW-DF2, 0.49 (43%) in r²SCAN+rVV10, 0.33 (29%) in optB88-vdW and 0.29 (25%) in RPBE. In rev-vdW-DF2, all of them were too strong. RPBE's error is mostly that of NH₃ and two alkanes, which it binds too weakly or not at all. In rev-vdW-DF2, 7 differences between them of over 0.2 eV (0.61 on average) were 25% off, and 100% had the right sign. So rev-vdW-DF2 missed our pass mark (0.2 eV and 25%, with differences under 50% off and 85% right in sign). Trends between faces are barely tested. No measured case had a halogen, a precursor or a large ligand, or was on Mo or a compound."], "this_network": {"fragments": 72, "steps": {"with a saddle": 96, "with an estimated top": 4}, "layers": 8}, "how_steps_are_given": "Each functional's list is the reaction energy and the barrier (electronic, in eV), and log10 of the rate constant per second at 200, 300 and 400 °C. All are for the bare face, and count from reactants that lie apart, so crowding changes them. A rate is the constant times each reactant's coverage, and a landing's is for one site at its dose's pressure. The bonds and the prefactor are rev-vdW-DF2's, and the prefactor goes with the electronic barrier at 300 °C. The lists of fastest steps rank only scissions, chosen transfers and desorption, and not additions or most other reverse steps, which may be faster.", "cycle": {"simulation": "rev-vdW-DF2's at 450 °C", "outcome": "self-limited growth, with solid C favoured", "its last cycle's balance for each Ru atom, to two figures, without traces but with side reactions, which an endless supply of gas can make huge": "Ru(CH2CHCH2)2(cod)(g) + 9.6 H2(g) → Ru(s) + 3.6 C2H4(g) + 0.058 C2H2(g) + 6.7 CH4(g)", "route": "One closed route along that cycle's net flows, for one unit of Ru. Others run beside it, so its net reaction needn't be the balance.", "net": {"reaction": "Ru(CH2CHCH2)2(cod)(g) + 9 H2(g) → Ru(s) + 4 C2H4(g) + 6 CH4(g)", "electronic energy, and free energy at 200, 300 and 400 °C with each gas at 1 bar, in eV": {"rev-vdW-DF2": [-5.18, -5.56, -5.86, -6.12], "r²SCAN+rVV10": [-5.77, -6.16, -6.45, -6.71], "optB88-vdW": [-5.23, -5.62, -5.91, -6.17], "RPBE": [-7.42, -7.8, -8.1, -8.36]}, "agreement": "The functionals agree on the sign at 300 °C, where they differ by up to 2.24 eV, or 34% of its mean size.", "by_other_methods": {"about": "Enthalpy at 298 K, partly from measurement. The gases and the solid's free atoms are in each method, in Gaussians, with rev-vdW-DF2's vibrations. The atoms condense by their elements' measured enthalpies of sublimation (CRC Handbook, 2000), and a compound forms from its elements in rev-vdW-DF2. It has no spin–orbit coupling, whose lowering of a heavy atom would put deposition further downhill. No rate or simulation uses it. Against the tabulated enthalpies of 12 reductions of gaseous halides and oxides by H₂, the mean absolute error was 0.46 eV (20% of the mean size) in ωB97M-V, 0.55 (23%) in ωB97M(2) and 0.35 (15%) in CCSD(T). So ωB97M-V missed our pass mark (0.5 eV and 15%). On the 26 reactions by which the slabs' methods were checked, the mean absolute error was 0.72 eV (21% of the mean size) in ωB97M-V, 0.85 (25%) in ωB97M(2) and 0.32 (9.4%) in CCSD(T). On the 3 that burn ligands, the mean absolute error was 1.68 eV (2.7% of the mean size) in ωB97M-V, 1.68 (2.7%) in ωB97M(2) and 0.32 (2.1%) in CCSD(T) (on the 1 that gave a value). No scored case had Rh or Ir.", "enthalpy_at_25_°C_eV": {"CCSD(T)": -4.7, "ωB97M-V": -5.44, "ωB97M(2)": -4.44}}}, "doses": [{"dose": "Ru(CH2CHCH2)2(cod)", "sum": "Ru(CH2CHCH2)2(cod)(g) + 2 C* → Ru(s) + 4 CCHCHC* + 7 H2(g)", "steps": [{"step": "Ru(CH2CHCH2)2(cod)(g) → Ru(CH2CHCH2)2(cod)*", "rev-vdW-DF2": [-1.47, 0.0, 3.7, 3.6, 3.6], "r²SCAN+rVV10": [-1.88, 0.0, 3.7, 3.6, 3.6], "optB88-vdW": [-1.45, 0.0, 3.7, 3.6, 3.6], "RPBE": [0.48, 0.48, -5.5, -4.6, -4.0]}, {"step": "Ru(CH2CHCH2)2(cod)* → Ru(CH2CHCH2)(CH2CHCH)(cod)* + H*", "rev-vdW-DF2": [-2.58, 0.21, 11.8, 12.0, 12.2], "r²SCAN+rVV10": [-2.92, 0.23, 11.6, 11.8, 12.0], "optB88-vdW": [-2.2, 0.25, 11.3, 11.6, 11.8], "RPBE": [-1.27, 0.24, 11.5, 11.7, 11.9], "bonds_at_the_saddle": "C–H 1.54 Å", "log10_prefactor": 13.8}, {"step": "Ru(CH2CHCH2)(CH2CHCH)(cod)* → Ru(CH2CHCH2)(cod)* + CH2CHCH*", "rev-vdW-DF2": [-0.14, 0.71, 6.0, 7.4, 8.3], "r²SCAN+rVV10": [-0.21, 0.73, 5.7, 7.2, 8.2], "optB88-vdW": [-0.05, 0.67, 6.4, 7.7, 8.6], "RPBE": [-0.31, 0.48, 8.5, 9.4, 10.1], "bonds_at_the_saddle": "Ru–C 2.96 Å", "log10_prefactor": 13.6}, {"step": "Ru(CH2CHCH2)(cod)* → Ru(cod)* + CH2CHCH2*", "rev-vdW-DF2": [-0.22, 0.23, 11.2, 11.7, 12.0], "r²SCAN+rVV10": [-0.25, 0.27, 10.8, 11.3, 11.7], "optB88-vdW": [-0.23, 0.16, 12.0, 12.3, 12.5], "RPBE": [-0.41, 0.08, 12.8, 13.0, 13.1], "bonds_at_the_saddle": "Ru–C 3.07 Å", "log10_prefactor": 13.7}, {"step": "Ru(cod)* → Ru(cyclo[CCH2CH2CHCHCH2CH2CH])* + H*", "rev-vdW-DF2": [-0.49, 0.21, 11.7, 11.9, 12.0], "r²SCAN+rVV10": [-0.56, 0.21, 11.7, 11.9, 12.0], "optB88-vdW": [-0.36, 0.32, 10.6, 11.0, 11.2], "RPBE": [-0.09, 0.35, 10.3, 10.7, 11.0], "bonds_at_the_saddle": "C–H 1.53 Å", "log10_prefactor": 13.7}, {"step": "Ru(cyclo[CCH2CH2CHCHCH2CH2CH])* → Ru* + cyclo[CCH2CH2CHCHCH2CH2CH]*", "note": "Its top isn't a converged saddle, but is held where a learned potential's was.", "rev-vdW-DF2": [-0.08, 1.02, 2.7, 4.5, 5.8], "r²SCAN+rVV10": [-0.18, 1.01, 2.8, 4.5, 5.8], "optB88-vdW": [0.08, 1.02, 2.7, 4.5, 5.8], "RPBE": [0.38, 1.38, -1.1, 1.3, 3.1], "log10_prefactor": 13.4}, {"step": "cyclo[CCH2CH2CHCHCH2CH2CH]* → cyclo[CCCH2CH2CHCHCH2CH2]* + H*", "rev-vdW-DF2": [-0.56, 0.07, 13.0, 13.1, 13.1], "r²SCAN+rVV10": [-0.59, 0.08, 13.0, 13.1, 13.1], "optB88-vdW": [-0.55, 0.08, 13.0, 13.1, 13.1], "RPBE": [-0.55, 0.06, 13.0, 13.1, 13.1], "bonds_at_the_saddle": "C–H 1.49 Å", "log10_prefactor": 13.7}, {"step": "cyclo[CCCH2CH2CHCHCH2CH2]* → cyclo[CCCH2CH2CHCHCH2CH]* + H*", "rev-vdW-DF2": [-0.34, 0.29, 11.2, 11.5, 11.8], "r²SCAN+rVV10": [-0.36, 0.3, 11.1, 11.4, 11.7], "optB88-vdW": [-0.2, 0.44, 9.6, 10.2, 10.7], "RPBE": [-0.14, 0.49, 9.1, 9.8, 10.3], "bonds_at_the_saddle": "C–H 1.57 Å", "log10_prefactor": 14.1}, {"step": "cyclo[CCCH2CH2CHCHCH2CH]* → cyclo[CCCH2CH2CCHCH2CH]* + H*", "rev-vdW-DF2": [-0.15, 0.31, 11.0, 11.4, 11.7], "r²SCAN+rVV10": [-0.15, 0.32, 10.8, 11.3, 11.6], "optB88-vdW": [-0.11, 0.34, 10.6, 11.1, 11.4], "RPBE": [-0.08, 0.37, 10.3, 10.9, 11.2], "bonds_at_the_saddle": "C–H 1.64 Å", "log10_prefactor": 14.1}, {"step": "cyclo[CCCH2CH2CCHCH2CH]* → cyclo[CCCH2CH2CCCH2CH]* + H*", "rev-vdW-DF2": [-0.38, 0.26, 11.3, 11.7, 11.9], "r²SCAN+rVV10": [-0.47, 0.22, 11.8, 12.1, 12.3], "optB88-vdW": [-0.32, 0.32, 10.7, 11.2, 11.5], "RPBE": [-0.32, 0.32, 10.8, 11.2, 11.5], "bonds_at_the_saddle": "C–H 1.50 Å", "log10_prefactor": 14.0}, {"step": "cyclo[CCCH2CH2CCCH2CH]* → CCH2CH2CCCH2CHC*", "rev-vdW-DF2": [-0.95, 0.44, 8.4, 9.2, 9.7], "r²SCAN+rVV10": [-1.05, 0.43, 8.5, 9.3, 9.8], "optB88-vdW": [-0.97, 0.46, 8.2, 9.0, 9.6], "RPBE": [-1.09, 0.41, 8.7, 9.4, 9.9], "bonds_at_the_saddle": "C–C 1.92 Å", "log10_prefactor": 13.0}, {"step": "CCH2CH2CCCH2CHC* → CCH2CH2CCCHCHC* + H*", "rev-vdW-DF2": [-0.16, 0.68, 7.8, 8.8, 9.5], "r²SCAN+rVV10": [-0.22, 0.69, 7.8, 8.8, 9.5], "optB88-vdW": [-0.06, 0.84, 6.2, 7.4, 8.4], "RPBE": [-0.02, 0.82, 6.4, 7.6, 8.5], "bonds_at_the_saddle": "C–H 1.55 Å", "log10_prefactor": 14.8}, {"step": "CCH2CH2CCCHCHC* → CCHCH2CCCHCHC* + H*", "rev-vdW-DF2": [-0.14, 0.5, 8.7, 9.5, 10.0], "r²SCAN+rVV10": [-0.2, 0.46, 9.1, 9.8, 10.3], "optB88-vdW": [-0.07, 0.58, 7.8, 8.8, 9.4], "RPBE": [0.02, 0.67, 6.9, 8.0, 8.7], "bonds_at_the_saddle": "C–H 1.56 Å", "log10_prefactor": 13.9}, {"step": "CCHCH2CCCHCHC* → CCH2CHC* + CCHCHC*", "rev-vdW-DF2": [-0.5, 0.86, 4.6, 6.2, 7.2], "r²SCAN+rVV10": [-0.59, 0.9, 4.2, 5.8, 6.9], "optB88-vdW": [-0.45, 0.92, 4.1, 5.7, 6.8], "RPBE": [-0.54, 0.88, 4.4, 6.0, 7.0], "bonds_at_the_saddle": "C–C 1.90 Å", "log10_prefactor": 13.7}, {"step": "CCH2CHC* → CCHCHC* + H*", "rev-vdW-DF2": [-0.41, 0.36, 10.3, 10.8, 11.1], "r²SCAN+rVV10": [-0.47, 0.34, 10.6, 11.0, 11.3], "optB88-vdW": [-0.33, 0.46, 9.3, 9.9, 10.4], "RPBE": [-0.29, 0.48, 9.1, 9.8, 10.3], "bonds_at_the_saddle": "C–H 1.50 Å", "log10_prefactor": 14.0}, {"step": "CH2CHCH2* → CH2CHCH* + H*", "rev-vdW-DF2": [-0.32, 0.31, 10.7, 11.1, 11.4], "r²SCAN+rVV10": [-0.4, 0.27, 11.1, 11.4, 11.7], "optB88-vdW": [-0.25, 0.38, 10.0, 10.5, 10.9], "RPBE": [-0.26, 0.36, 10.2, 10.7, 11.0], "bonds_at_the_saddle": "C–H 1.56 Å", "log10_prefactor": 13.8}, {"step": "CH2CHCH* → CH2CHC* + H*", "times": "2", "rev-vdW-DF2": [-0.35, 0.23, 11.4, 11.7, 11.9], "r²SCAN+rVV10": [-0.4, 0.23, 11.4, 11.7, 12.0], "optB88-vdW": [-0.33, 0.25, 11.2, 11.5, 11.8], "RPBE": [-0.34, 0.23, 11.4, 11.7, 11.9], "bonds_at_the_saddle": "C–H 1.57 Å", "log10_prefactor": 13.8}, {"step": "CH2CHC* → CHCHC* + H*", "times": "2", "rev-vdW-DF2": [-0.23, 0.33, 10.7, 11.1, 11.4], "r²SCAN+rVV10": [-0.26, 0.33, 10.7, 11.1, 11.4], "optB88-vdW": [-0.18, 0.38, 10.1, 10.7, 11.0], "RPBE": [-0.17, 0.38, 10.1, 10.7, 11.1], "bonds_at_the_saddle": "C–H 1.59 Å", "log10_prefactor": 14.0}, {"step": "CHCHC* + C* → CCHCHC*", "times": "2", "rev-vdW-DF2": [-0.28, 1.02, 2.0, 3.9, 5.3], "r²SCAN+rVV10": [-0.14, 1.16, 0.5, 2.7, 4.2], "optB88-vdW": [-0.3, 1.04, 1.8, 3.8, 5.1], "RPBE": [-0.34, 1.01, 2.1, 4.0, 5.4], "bonds_at_the_saddle": "C–C 2.00 Å", "log10_prefactor": 12.9}, {"step": "2 H* → H2*, with no saddle by assumption", "times": "7", "note": "Many starts of H2* fell apart as they relaxed on the learned potential PET-MAD, so the simulation lets it split and rejoin with no saddle, beside any path that has one. DFT didn't test that.", "reaction_energy_eV": {"rev-vdW-DF2": 0.71, "r²SCAN+rVV10": 0.77, "optB88-vdW": 0.67, "RPBE": 0.66}}, {"step": "H2* → H2(g)", "times": "7", "rev-vdW-DF2": [0.52, 0.52, 9.1, 9.9, 10.5], "r²SCAN+rVV10": [0.69, 0.69, 7.3, 8.5, 9.3], "optB88-vdW": [0.44, 0.44, 9.9, 10.6, 11.1], "RPBE": [0.28, 0.28, 11.6, 12.0, 12.3], "log10_prefactor": 14.5}, {"step": "Ru* → Ru(s)", "reaction_energy_eV": {"rev-vdW-DF2": -1.34, "r²SCAN+rVV10": -1.37, "optB88-vdW": -1.26, "RPBE": -1.24}}]}, {"dose": "H2", "sum": "4 CCHCHC* + 16 H2(g) → 4 C2H4(g) + 6 CH4(g) + 2 C*", "steps": [{"step": "CCHCHC* → CHCHC* + C*", "times": "4", "rev-vdW-DF2": [0.28, 1.3, -0.4, 1.9, 3.6], "r²SCAN+rVV10": [0.14, 1.3, -0.4, 2.0, 3.6], "optB88-vdW": [0.3, 1.33, -0.7, 1.7, 3.4], "RPBE": [0.34, 1.35, -1.0, 1.5, 3.2], "bonds_at_the_saddle": "C–C 2.00 Å", "log10_prefactor": 13.4}, {"step": "CHCHC* → CHC* + CH*", "times": "4", "rev-vdW-DF2": [-0.29, 0.89, 4.6, 6.2, 7.3], "r²SCAN+rVV10": [-0.38, 0.91, 4.4, 6.0, 7.2], "optB88-vdW": [-0.24, 0.96, 3.9, 5.6, 6.8], "RPBE": [-0.25, 0.94, 4.1, 5.8, 6.9], "bonds_at_the_saddle": "C–C 1.89 Å", "log10_prefactor": 14.0}, {"step": "H2(g) → H2*", "times": "16", "rev-vdW-DF2": [-0.52, 0.0, 5.8, 5.7, 5.7], "r²SCAN+rVV10": [-0.69, 0.0, 5.8, 5.7, 5.7], "optB88-vdW": [-0.44, 0.0, 5.8, 5.7, 5.7], "RPBE": [-0.28, 0.0, 5.8, 5.7, 5.7]}, {"step": "H2* → 2 H*, with no saddle by assumption", "times": "16", "note": "Many starts of H2* fell apart as they relaxed on the learned potential PET-MAD, so the simulation lets it split and rejoin with no saddle, beside any path that has one. DFT didn't test that.", "reaction_energy_eV": {"rev-vdW-DF2": -0.71, "r²SCAN+rVV10": -0.77, "optB88-vdW": -0.67, "RPBE": -0.66}}, {"step": "CHC* + H* → CH2C*", "times": "4", "rev-vdW-DF2": [0.1, 0.9, 3.8, 5.4, 6.6], "r²SCAN+rVV10": [0.18, 0.94, 3.3, 5.1, 6.3], "optB88-vdW": [-0.03, 0.91, 3.7, 5.4, 6.6], "RPBE": [-0.05, 0.89, 3.9, 5.6, 6.8], "bonds_at_the_saddle": "C–H 1.48 Å", "log10_prefactor": 13.4}, {"step": "CH2C* + H* → CH2CH*", "times": "4", "rev-vdW-DF2": [0.52, 0.62, 6.5, 7.7, 8.5], "r²SCAN+rVV10": [0.57, 0.66, 6.1, 7.3, 8.2], "optB88-vdW": [0.5, 0.62, 6.5, 7.7, 8.5], "RPBE": [0.49, 0.6, 6.7, 7.8, 8.6], "bonds_at_the_saddle": "C–H 1.52 Å", "log10_prefactor": 13.1}, {"step": "CH2CH* + H* → C2H4*", "times": "4", "rev-vdW-DF2": [0.31, 0.59, 6.7, 7.9, 8.7], "r²SCAN+rVV10": [0.35, 0.62, 6.4, 7.6, 8.4], "optB88-vdW": [0.27, 0.59, 6.7, 7.9, 8.7], "RPBE": [0.28, 0.58, 6.8, 8.0, 8.7], "bonds_at_the_saddle": "C–H 1.57 Å", "log10_prefactor": 13.1}, {"step": "C2H4* → C2H4(g)", "times": "4", "rev-vdW-DF2": [1.45, 1.45, 1.4, 4.1, 6.0], "r²SCAN+rVV10": [1.72, 1.72, -1.5, 1.7, 3.9], "optB88-vdW": [1.28, 1.28, 3.3, 5.6, 7.3], "RPBE": [0.53, 0.53, 11.2, 12.2, 12.9], "log10_prefactor": 16.9}, {"step": "C* + H* → CH*", "times": "2", "rev-vdW-DF2": [-0.05, 0.79, 4.9, 6.4, 7.5], "r²SCAN+rVV10": [0.04, 0.86, 4.2, 5.8, 7.0], "optB88-vdW": [-0.11, 0.79, 5.0, 6.4, 7.5], "RPBE": [-0.12, 0.78, 5.1, 6.6, 7.6], "bonds_at_the_saddle": "C–H 1.62 Å", "log10_prefactor": 13.4}, {"step": "CH* + H* → CH2*", "times": "6", "rev-vdW-DF2": [0.59, 0.66, 6.1, 7.4, 8.2], "r²SCAN+rVV10": [0.65, 0.71, 5.5, 6.9, 7.8], "optB88-vdW": [0.57, 0.66, 6.1, 7.4, 8.2], "RPBE": [0.55, 0.62, 6.5, 7.7, 8.5], "bonds_at_the_saddle": "C–H 1.50 Å", "log10_prefactor": 13.1}, {"step": "CH2* + H* → CH3*", "times": "6", "rev-vdW-DF2": [0.19, 0.63, 6.2, 7.4, 8.3], "r²SCAN+rVV10": [0.24, 0.67, 5.7, 7.0, 7.9], "optB88-vdW": [0.13, 0.62, 6.3, 7.5, 8.4], "RPBE": [0.12, 0.6, 6.5, 7.7, 8.5], "bonds_at_the_saddle": "C–H 1.59 Å", "log10_prefactor": 12.9}, {"step": "CH3* + H* → CH4*", "times": "6", "rev-vdW-DF2": [0.52, 1.16, 1.8, 4.1, 5.7], "r²SCAN+rVV10": [0.67, 1.28, 0.6, 3.1, 4.8], "optB88-vdW": [0.31, 1.06, 2.9, 5.0, 6.5], "RPBE": [-0.01, 0.96, 4.0, 5.9, 7.2], "bonds_at_the_saddle": "C–H 1.56 Å", "log10_prefactor": 14.3}, {"step": "CH4* → CH4(g)", "times": "6", "rev-vdW-DF2": [0.13, 0.13, 11.4, 11.4, 11.4], "r²SCAN+rVV10": [0.18, 0.18, 10.8, 10.9, 11.0], "optB88-vdW": [0.16, 0.16, 10.9, 11.1, 11.1], "RPBE": [-0.11, 0.0, 13.0, 13.1, 13.1], "log10_prefactor": 12.5}]}]}, "competing_reactions": {"fastest_steps_of_each_reactant_and_ligand": {"Ru(CH2CHCH2)2(cod)*": [{"step": "Ru(CH2CHCH2)2(cod)* → Ru(CH2CHCH2)(CH2CCH2)(cod)* + H*", "rev-vdW-DF2": [-2.12, 0.35, 11.9, 12.1, 12.3], "r²SCAN+rVV10": [-2.43, 0.32, 12.2, 12.4, 12.5], "optB88-vdW": [-1.65, 0.52, 10.1, 10.6, 11.0], "RPBE": [-0.76, 1.12, 3.8, 5.4, 6.5], "bonds_at_the_saddle": "C–H 1.38 Å", "log10_prefactor": 15.2}, {"step": "Ru(CH2CHCH2)2(cod)* → Ru(CH2CHCH2)(CH2CHCH)(cod)* + H*", "values": "as above"}, {"step": "Ru(CH2CHCH2)2(cod)* → Ru(CH2CHCH2)(cod)* + CH2CHCH2*", "note": "Its top isn't a converged saddle, but is held where a learned potential's was.", "rev-vdW-DF2": [-2.39, 0.43, 9.5, 10.2, 10.7], "r²SCAN+rVV10": [-2.73, 0.46, 9.3, 10.0, 10.5], "optB88-vdW": [-2.0, 0.44, 9.5, 10.2, 10.7], "RPBE": [-1.31, 0.44, 9.5, 10.2, 10.7], "log10_prefactor": 14.0}, {"step": "Ru(CH2CHCH2)2(cod)* → Ru(CH2CHCH2)2(cod)(g)", "rev-vdW-DF2": [1.47, 1.47, 1.4, 4.2, 6.1], "r²SCAN+rVV10": [1.88, 1.88, -3.0, 0.6, 3.0], "optB88-vdW": [1.45, 1.45, 1.6, 4.3, 6.2], "RPBE": [-0.48, 0.0, 13.0, 13.1, 13.1], "log10_prefactor": 17.1}], "H2*": [{"step": "H2* → 2 H*", "rev-vdW-DF2": [-0.71, 0.04, 13.0, 13.1, 13.1], "r²SCAN+rVV10": [-0.77, 0.02, 13.0, 13.1, 13.1], "optB88-vdW": [-0.67, 0.05, 13.0, 13.1, 13.1], "RPBE": [-0.66, 0.04, 13.0, 13.1, 13.1], "bonds_at_the_saddle": "H–H 1.18 Å", "log10_prefactor": 13.4}, {"step": "H2* → H2(g)", "values": "as above"}], "CH2CHCH2*": [{"step": "CH2CHCH2* → CH2CHCH* + H*", "values": "as above"}, {"step": "CH2CHCH2* → CH2CCH2* + H*", "rev-vdW-DF2": [-0.11, 0.4, 9.6, 10.3, 10.7], "r²SCAN+rVV10": [-0.1, 0.45, 9.2, 9.9, 10.4], "optB88-vdW": [-0.12, 0.36, 10.1, 10.7, 11.1], "RPBE": [-0.14, 0.32, 10.5, 11.0, 11.3], "bonds_at_the_saddle": "C–H 1.62 Å", "log10_prefactor": 13.8}], "cod*": [{"step": "cod* → cyclo[CCH2CH2CHCHCH2CH2CH]* + H*", "rev-vdW-DF2": [-0.43, 0.15, 12.5, 12.6, 12.7], "r²SCAN+rVV10": [-0.47, 0.15, 12.5, 12.6, 12.7], "optB88-vdW": [-0.38, 0.2, 12.0, 12.2, 12.4], "RPBE": [-0.34, 0.22, 11.8, 12.0, 12.2], "bonds_at_the_saddle": "C–H 1.54 Å", "log10_prefactor": 14.0}, {"step": "cod* → cod(g)", "rev-vdW-DF2": [2.36, 2.36, -7.3, -2.7, 0.5], "r²SCAN+rVV10": [2.85, 2.85, -12.5, -7.0, -3.1], "optB88-vdW": [2.04, 2.04, -3.9, 0.2, 3.0], "RPBE": [0.11, 0.11, 13.0, 13.1, 13.1], "log10_prefactor": 18.1}]}, "the_precursor_alone": {"about": "One dose and purge of the precursor on the clean face at 400 °C, in rev-vdW-DF2's simulation.", "gases_given_off_less_taken_up_per_nm2": {"H2(g)": 9.4, "Ru(CH2CHCH2)2(cod)(g)": -1.2}, "left_on_each_nm2": {"CCHCHC*": 4.4}, "one_of_its_routes": "Ru(CH2CHCH2)2(cod)(g) → Ru(s) + 7/2 CCHCHC* + 15/2 H2(g)", "steps": [{"step": "Ru(CH2CHCH2)2(cod)(g) → Ru(CH2CHCH2)2(cod)*", "values": "as above"}, {"step": "Ru(CH2CHCH2)2(cod)* → Ru(CH2CHCH2)(CH2CCH2)(cod)* + H*", "times": "1/2", "values": "as above"}, {"step": "Ru(CH2CHCH2)2(cod)* → Ru(CH2CHCH2)(CH2CHCH)(cod)* + H*", "times": "1/2", "values": "as above"}, {"step": "Ru(CH2CHCH2)(CH2CCH2)(cod)* → Ru(CH2CHCH2)(cod)* + CH2CCH2*", "times": "1/2", "rev-vdW-DF2": [-0.38, 0.45, 7.4, 8.4, 9.1], "r²SCAN+rVV10": [-0.39, 0.52, 6.7, 7.8, 8.6], "optB88-vdW": [-0.46, 0.32, 8.9, 9.6, 10.1], "RPBE": [-0.69, 0.3, 9.0, 9.7, 10.2], "bonds_at_the_saddle": "Ru–C 3.10 Å", "log10_prefactor": 12.4}, {"step": "Ru(CH2CHCH2)(CH2CHCH)(cod)* → Ru(CH2CHCH2)(cod)* + CH2CHCH*", "times": "1/2", "values": "as above"}, {"step": "Ru(CH2CHCH2)(cod)* → Ru(cod)* + CH2CHCH2*", "values": "as above"}, {"step": "Ru(cod)* → Ru(cyclo[CCH2CH2CHCHCH2CH2CH])* + H*", "values": "as above"}, {"step": "Ru(cyclo[CCH2CH2CHCHCH2CH2CH])* → Ru* + cyclo[CCH2CH2CHCHCH2CH2CH]*", "values": "as above"}, {"step": "cyclo[CCH2CH2CHCHCH2CH2CH]* → cyclo[CCCH2CH2CHCHCH2CH2]* + H*", "values": "as above"}, {"step": "cyclo[CCCH2CH2CHCHCH2CH2]* → cyclo[CCCH2CH2CHCHCH2CH]* + H*", "values": "as above"}, {"step": "cyclo[CCCH2CH2CHCHCH2CH]* → cyclo[CCCH2CH2CCHCH2CH]* + H*", "values": "as above"}, {"step": "cyclo[CCCH2CH2CCHCH2CH]* → cyclo[CCCH2CH2CCCH2CH]* + H*", "values": "as above"}, {"step": "cyclo[CCCH2CH2CCCH2CH]* → CCH2CH2CCCH2CHC*", "values": "as above"}, {"step": "CCH2CH2CCCH2CHC* → CCH2CH2CCCHCHC* + H*", "values": "as above"}, {"step": "CCH2CH2CCCHCHC* → CCHCH2CCCHCHC* + H*", "values": "as above"}, {"step": "CCHCH2CCCHCHC* → CCH2CHC* + CCHCHC*", "values": "as above"}, {"step": "CCH2CHC* → CCHCHC* + H*", "values": "as above"}, {"step": "CH2CHCH2* → CH2CHCH* + H*", "values": "as above"}, {"step": "CH2CCH2* → CH2CCH* + H*", "times": "1/2", "rev-vdW-DF2": [-0.5, 0.41, 9.6, 10.2, 10.7], "r²SCAN+rVV10": [-0.56, 0.44, 9.4, 10.0, 10.5], "optB88-vdW": [-0.38, 0.46, 9.1, 9.8, 10.3], "RPBE": [-0.44, 0.44, 9.3, 10.0, 10.4], "bonds_at_the_saddle": "C–H 1.62 Å", "log10_prefactor": 13.8}, {"step": "CH2CHCH* → CH2CHC* + H*", "times": "3/2", "values": "as above"}, {"step": "CH2CCH* → CH2C* + CH*", "times": "1/2", "rev-vdW-DF2": [-0.5, 0.78, 4.8, 6.2, 7.2], "r²SCAN+rVV10": [-0.6, 0.8, 4.5, 6.0, 7.0], "optB88-vdW": [-0.54, 0.76, 5.0, 6.4, 7.4], "RPBE": [-0.48, 0.77, 4.9, 6.3, 7.3], "bonds_at_the_saddle": "C–C 2.04 Å", "log10_prefactor": 13.1}, {"step": "CH2CHC* → CHCHC* + H*", "times": "3/2", "values": "as above"}, {"step": "CH2C* → CHC* + H*", "times": "1/2", "rev-vdW-DF2": [-0.1, 0.81, 6.2, 7.5, 8.4], "r²SCAN+rVV10": [-0.18, 0.77, 6.6, 7.8, 8.7], "optB88-vdW": [0.03, 0.94, 4.8, 6.3, 7.4], "RPBE": [0.05, 0.93, 4.9, 6.4, 7.4], "bonds_at_the_saddle": "C–H 1.48 Å", "log10_prefactor": 14.6}, {"step": "CHC* → CH* + C*", "times": "1/2", "rev-vdW-DF2": [-0.3, 1.04, 2.1, 3.9, 5.3], "r²SCAN+rVV10": [-0.41, 1.07, 1.8, 3.7, 5.1], "optB88-vdW": [-0.32, 1.03, 2.2, 4.0, 5.4], "RPBE": [-0.26, 1.05, 2.0, 3.9, 5.2], "bonds_at_the_saddle": "C–C 2.12 Å", "log10_prefactor": 13.1}, {"step": "CH* → C* + H*", "rev-vdW-DF2": [0.05, 0.84, 5.2, 6.6, 7.6], "r²SCAN+rVV10": [-0.04, 0.82, 5.4, 6.8, 7.8], "optB88-vdW": [0.11, 0.9, 4.6, 6.1, 7.2], "RPBE": [0.12, 0.9, 4.7, 6.2, 7.2], "bonds_at_the_saddle": "C–H 1.62 Å", "log10_prefactor": 14.1}, {"step": "CHCHC* + C* → CCHCHC*", "times": "3/2", "values": "as above"}, {"step": "2 H* → H2*, with no saddle by assumption", "times": "15/2", "values": "as above"}, {"step": "H2* → H2(g)", "times": "15/2", "values": "as above"}, {"step": "Ru* → Ru(s)", "values": "as above"}]}, "by_thermodynamics": {"about": "Each reactant's most favourable overall reaction by itself or with the film, whatever its rate, among the calculated solids and this network's gases, by rev-vdW-DF2's free energy at 300 °C.", "Ru(CH2CHCH2)2(cod)": {"reaction": "Ru(CH2CHCH2)2(cod)(g) → Ru(s) + 17/2 C(s) + 11/2 CH4(g)", "electronic energy, and free energy at 200, 300 and 400 °C with each gas at 1 bar, in eV": {"rev-vdW-DF2": [-6.22, -9.61, -10.24, -10.86], "r²SCAN+rVV10": [-6.38, -9.77, -10.4, -11.01], "optB88-vdW": [-6.31, -9.7, -10.33, -10.94], "RPBE": [-6.24, -9.63, -10.26, -10.87]}, "agreement": "The functionals agree on the sign at 300 °C, where they differ by up to 0.16 eV, or 2% of its mean size."}, "H2": "none"}, "decomposition_in_the_gas": {"method": "Single points in Gaussian bases in our DFT code, on PBE0-D3(BJ) structures, for the single steps that a search with the learned potential OrbMol-v2 found likeliest. Saddles have transition-state theory's rates, and bonds that break without one a ceiling, from rejoining at every collision. The rates are for 10 Pa of the vapour in 100 Pa of N2, and are forward ones alone, so less is lost where the products rejoin. Surfaces, chains and routes of several steps aren't counted, and can be far faster. Against 5 measured rates of silanes' and aluminium alkyls' eliminations at high pressure, the rates were off by a mean factor of 18.1 in ωB97M-V, 19.8 in PBE0-D3(BJ) and 86.0 in r²SCAN-D4. As free-energy barriers, in ωB97M-V, 8 differences between them of over 0.2 eV (0.68 on average) were 29% off, and 100% had the right sign. So ωB97M-V missed our pass mark (tenfold, with differences under 50% off and 85% right in sign). No transition metal's rate was checked, nor the slowing at low pressure. These rates aren't in the simulation.", "Ru(CH2CHCH2)2(cod)": {"fastest_at_400_°C": "Ru(CH2CHCH2)2(cod) → Ru(CH2CHCH2)2 + cod", "doubts": ["A cyclic diene can pass its hydrogens to the metal and on to another ligand, or lose them as H2, in several steps, which the total lacks.", "Some of these results are doubtful; see the notes after them."], "log10 of a ceiling on the calculated channels' forward rate per second at 200, 300 and 400 °C": {"ωB97M-V": [-3.5, 0.9, 3.9], "PBE0-D3(BJ)": [-3.3, 1.1, 4.2], "r²SCAN-D4": [-2.5, 1.7, 4.6], "ωB97M(2)": [-7.9, -2.9, 0.6], "CCSD(T)": [-6.0, -1.3, 2.0]}, "notes_on_the_results": {"doubts": ["ωB97M-V's energy of Ru(CH2CHCH2)2(cod) → Ru(CH2CHCH2)2 + cod is 29 kJ/mol below CCSD(T)'s 273 (both electronic), so the main value is unsure.", "The energy of Ru(CH2CHCH2)2(cod) → Ru(CH2CHCH2)2 + cod by ωB97M(2) lies 37 kJ/mol outside the other functionals' 244 to 254 (all electronic). Either side may be wrong."]}}, "H2": {"fastest_at_400_°C": "H2 → 2 H", "log10 of a ceiling on the calculated channels' forward rate per second at 200, 300 and 400 °C": {"ωB97M-V": [-39.8, -31.6, -25.8], "PBE0-D3(BJ)": [-38.0, -30.1, -24.5], "r²SCAN-D4": [-39.4, -31.3, -25.6], "ωB97M(2)": [-39.8, -31.6, -25.8], "CCSD(T)": [-40.2, -31.9, -26.1]}}}}, "simulated_growth": {"about": "Simulated every 25 °C. Growth is the metal's atoms a nm² in the last cycle, and counts from 0.15. It's unlimited, as in chemical vapour deposition, if it's over 30 or if a dose of the precursor by itself still deposits over a quarter as much after 200 to 1,900 s of it, on the shared steps, which lack any traps or routes that this cycle's add. That deposit may then still be changing, by tenfold or more. What one reactant deposits otherwise is named at about that share, and etching is a net loss of the metal. Such rates assume an endless supply of gas. Self-limited growth needn't be saturated, since the cycle may clear the residues that stop a reactant by itself. A window is where growth is self-limited, the metal's share of the deposit is within 9 at.% of the film's, the precursor doesn't go on depositing with its residues, and no foreign solid is named. One is named only if it's favoured at the end of every dose (in unlimited growth, of the precursor's), among the elements and the incomplete set of compounds, nearly all binary, that were calculated. The face also has to hold over one atom a nm² of each of its foreign elements, even if only in whole ligands, so a solid may be favoured within a window too. Of several, the one that gains most for each of its atoms is named, though another may be more stable. All four functionals put every checked deposition from a halide, a carbonyl or RuO4 too far uphill, by about half of its enthalpy's mean size, so a lack of growth, or etching, may be false even where they agree.", "doubt": "The precursor's carbon has no sink in the model's main runs, so any that stays shuts the face, and limits the growth by assumption. A lack of deposition by the precursor alone, or a window's upper end, is therefore no sign that it's stable. In the other limit, if its carbon can also become graphite with no barrier, which may be too easy, the precursor alone first goes on depositing at 350 °C in rev-vdW-DF2. Only bare C atoms and chains become graphite, so any other fragments can jam the face, and delay that by over 100 K.", "rev-vdW-DF2": {"outcomes": {"50 to 425 °C": "no growth of Ru, with solid C favoured", "450 to 650 °C": "self-limited growth, with solid C favoured"}, "°C": [100, 150, 200, 250, 300, 350, 400], "Ru in a cycle": [0, 0, 0, 0, 0, 0, 0.086], "Ru from the precursor alone, with no sink for its carbon": [0, 0, 0, 0, 0, 0, 0], "Ru from the precursor alone, if its residues can form solids, and its carbon graphite, with no barrier": [0.02, 0, 0, 0, 0, 2.2, 2.2], "C left in broken ligands by its first dose": [15, 17, 17, 18, 18, 18, 18], "at_400_°C_where_the_cycles_give_no_growth": {"left_on_each_nm2": {"CCHCHC*": 3.9, "C*": 0.4, "C2*": 0.07}, "most_limiting_step": "CH3* + H* → CH4*, in the dose and purge of H2. Its barrier on the bare face is 1.16 eV. Made ten times faster both ways, it raises the growth a few cycles later from 0.086 to 0.81, the most of 34 tried that pile up no residue. Over the last 20 of 200 more cycles the mean growth is 0.81 with that haste, and 0.086 without."}}, "r²SCAN+rVV10": {"outcomes": {"50 to 175 °C": "no growth of Ru, with solid C favoured", "200 to 300 °C": "no growth of Ru", "325 to 375 °C": "no growth of Ru, with solid C favoured", "400 to 650 °C": "self-limited growth, with solid C favoured"}, "°C": [100, 150, 200, 250, 300, 350, 400], "Ru in a cycle": [0, 0, 0, 0, 0, 0, 0.47], "Ru from the precursor alone, with no sink for its carbon": [0, 0, 0, 0, 0, 0, 0], "Ru from the precursor alone, if its residues can form solids, and its carbon graphite, with no barrier": [0.0094, 0, 0, 0, 0, 0, 2.2], "C left in broken ligands by its first dose": [15, 17, 17, 17, 18, 18, 18], "at_375_°C_where_the_cycles_give_no_growth": {"left_on_each_nm2": {"CCHCHC*": 4.2, "C*": 0.14}, "most_limiting_step": "CH3* + H* → CH4*, in the dose and purge of H2. Its barrier on the bare face is 1.28 eV. Made ten times faster both ways, it raises the growth a few cycles later from 0.03 to 1.2, the most of 31 tried that pile up no residue. Over the last 20 of 200 more cycles the mean growth is 1.2 with that haste, and 0.03 without."}}, "optB88-vdW": {"outcomes": {"50 to 375 °C": "no growth of Ru, with solid C favoured", "400 to 650 °C": "self-limited growth, with solid C favoured"}, "°C": [100, 150, 200, 250, 300, 350, 400], "Ru in a cycle": [0, 0, 0, 0, 0, 0.028, 0.18], "Ru from the precursor alone, with no sink for its carbon": [0, 0, 0, 0, 0, 0, 0], "Ru from the precursor alone, if its residues can form solids, and its carbon graphite, with no barrier": [0, 0, 0, 0, 0, 2.2, 2.3], "still_changing_in_the_last_cycle": "50 °C", "C left in broken ligands by its first dose": [16, 17, 17, 18, 18, 18, 18], "at_375_°C_where_the_cycles_give_no_growth": {"left_on_each_nm2": {"CCHCHC*": 3.8, "C*": 0.54}, "most_limiting_step": "CH3* + H* → CH4*, in the dose and purge of H2. Its barrier on the bare face is 1.06 eV. Made ten times faster both ways, it raises the growth a few cycles later from 0.12 to 0.78, the most of 34 tried that pile up no residue. Over the last 20 of 200 more cycles the mean growth is 0.78 with that haste, and 0.12 without."}}, "RPBE": {"outcomes": {"50 to 650 °C": "no growth of Ru"}, "°C": [100, 150, 200, 250, 300, 350, 400], "Ru in a cycle": [0, 0, 0, 0, 0, 0, 0], "Ru from the precursor alone, with no sink for its carbon": [0, 0, 0, 0, 0, 0, 0], "Ru from the precursor alone, if its residues can form solids, and its carbon graphite, with no barrier": [0, 0, 0, 0, 0, 0, 0], "C left in broken ligands by its first dose": [0, 0, 0, 0, 0, 0, 0], "at_400_°C_where_the_cycles_give_no_growth": {"left_on_each_nm2": {"C*": 0.21}, "most_limiting_step": "Ru(CH2CHCH2)2(cod)* → Ru(CH2CHCH2)(CH2CHCH)(cod)* + H*, in the dose and purge of Ru(CH2CHCH2)2(cod). Its barrier on the bare face is 0.24 eV. Made ten times faster both ways, it raises the growth a few cycles later from 0.00018 to 0.0011, the most of 37 tried that pile up no residue. Over the last 20 of 200 more cycles the mean growth is 0.00053 with that haste, and 0.00016 without."}}, "rev-vdW-DF2, if every adsorbate crowds every other": {"50 to 525 °C": "no growth of Ru, with solid C favoured", "550 to 650 °C": "self-limited growth, with solid C favoured"}}, "one_simulated_cycle": {"about": "Cycle 3 of rev-vdW-DF2's simulation at 450 °C, on each nm². Only the largest amounts are given.", "doses": [{"dose": "Ru(CH2CHCH2)2(cod)", "gases_given_off_less_taken_up": {"H2(g)": 1.0, "Ru(CH2CHCH2)2(cod)(g)": -0.17}, "left_after_its_purge": {"CCHCHC*": 4.4}}, {"dose": "H2", "gases_given_off_less_taken_up": {"H2(g)": -2.7, "CH4(g)": 1.2, "C2H4(g)": 0.63, "C2H2(g)": 0.01}, "left_after_its_purge": {"CCHCHC*": 3.4, "C*": 0.74, "C2*": 0.25}}]}, "simulated_window_up_to_400_°C": {"rev-vdW-DF2": "none", "r²SCAN+rVV10": "none", "optB88-vdW": "none", "RPBE": "none", "agreement": "No functional has one.", "rev-vdW-DF2, if every adsorbate crowds every other": "none", "self-limited growth, without the window's other conditions": {"rev-vdW-DF2": "none", "r²SCAN+rVV10": "400 °C", "optB88-vdW": "400 °C", "RPBE": "none"}}}